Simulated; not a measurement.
{"formula": "NaLiFe(PO4)F", "space_group": "Pnma", "property": "effective masses", "method": {"name": "r²SCAN+U without spin–orbit coupling or phonons, as the bare bands' conductivity masses, averaged over each edge's carriers at 300 K", "program": "The DFT code and BoltzTraP2 26.3.1"}, "notes": ["A carrier's mass is the harmonic mean over directions.", "The distance to the next band is the least at one k-point, among the states within 0.1 eV of the edge.", "A density-of-states mass is that of one band with both spins which would hold as many carriers.", "The moments are held in their order, which a real crystal may have lost at 300 K. Another order, even of nearly the same energy, can halve or double a heavy mass.", "Values are capped at 50 mₑ. A heavier mass is only rough, and the interpolation's noise can make it far too light.", "These masses can depend strongly on the U, and with the same U two codes differed by a quarter in one of our tests. Real carriers in such a crystal may hop as small polarons, which are left out.", "The remaining notes are on the crystal's structure and ground state.", "In our tests on oxides, the gap in r²SCAN with a U missed measured ones by 0.5 eV on average, and was about as often too wide as too narrow.", "r²SCAN+U can choose the wrong magnetic order, or give one to a crystal that really has none."], "caution": "Some of these results are doubtful; see the notes after them.", "structure": {"cell": {"a": 10.994, "b": 6.339, "c": 11.409}, "sites": [["Na", "8d", 0.2247, 0.0074, 0.1513], ["Li", "4c", 0.272, 0.25, 0.9088], ["Li", "4c", 0.4449, 0.25, 0.268], ["Fe", "4a", 0, 0, 0], ["Fe", "4b", 0, 0, 0.5], ["P", "4c", 0.042, 0.25, 0.7581], ["P", "4c", 0.2458, 0.25, 0.42], ["O", "4c", 0.1812, 0.25, 0.7591], ["O", "4c", 0.2659, 0.25, 0.2888], ["O", "4c", 0.3719, 0.25, 0.4833], ["O", "4c", 0.4917, 0.25, 0.8685], ["O", "8d", 0.0065, 0.5483, 0.179], ["O", "8d", 0.1791, 0.0495, 0.462], ["F", "4c", 0.1325, 0.25, 0.0269], ["F", "4c", 0.4355, 0.25, 0.1083]], "relaxed_in": "r²SCAN+U (U = 2.5 eV on Fe)", "starting_structure": "a calculated one from the Materials Project"}, "values": {"electron_mass_mₑ": 15, "electron_masses_by_direction_mₑ": {"along b": 5.1, "along c": "over 50", "along a": "over 50"}, "electron_density_of_states_mass_mₑ": 9.1, "effective_density_of_conduction_states_at_300_K_per_cm3": 6.9e+20, "conduction_bottom_at": "Γ", "distance_to_the_next_conduction_band_of_its_spin_eV": 0.0, "distance_to_the_conduction_bottom_of_the_other_spin_eV": 0.23, "hole_mass_mₑ": 10, "hole_masses_by_direction_mₑ": {"along b": 3.4, "along c": "over 50", "along a": "over 50"}, "hole_density_of_states_mass_mₑ": 8.8, "effective_density_of_valence_states_at_300_K_per_cm3": 6.5e+20, "valence_top_at": "Γ", "distance_to_the_next_valence_band_of_its_spin_eV": 0.0, "distance_to_the_valence_top_of_the_other_spin_eV": 0.27}, "ground_state": {"method": "r²SCAN+U", "program": "dft", "energy_above_hull_meV_per_atom": 4, "magnetic_order": "ferrimagnetic"}, "notes_on_the_results": {"notes": ["Electrons, whose edge lies at Γ: 5.07 mₑ along b, 330 along c and 740 along a, with a harmonic mean of 14.9. Their density-of-states mass, that of one band with both spins which would hold as many carriers as all their valleys do, is 9.08 mₑ. At the edge's own wavevector, the next band of its spin lies 0.01 eV higher. Among the states within 0.1 eV of the edge, that vertical distance falls to zero. The other spin's edge lies about 0.23 eV higher.", "Holes, whose edge lies at Γ: 3.41 mₑ along b, 24000 along c and 28000 along a, with a harmonic mean of 10.2. Their density-of-states mass, that of one band with both spins which would hold as many carriers as all their valleys do, is 8.77 mₑ. Two bands of one spin meet at the edge, to within 5 meV. The other spin's edge lies about 0.27 eV lower.", "The remaining notes are on the crystal's structure and ground state.", "Its opposed Fe moments are equal, as in an antiferromagnet, and it counts as ferrimagnetic only because no symmetry relates their sites.", "In rougher runs, whose k-points may differ, another magnetic order lies only 1.9 meV per Fe above the one that is given, and has a gap in r²SCAN+U that is about 0.4 eV wider."], "on_the_method": {"known_error": "We have no test on magnets or on bands as narrow as its electrons' and holes', whose masses depend strongly on the functional and the U, and whose real carriers often hop as small polarons."}}, "run_times": {"this_property": ["r²SCAN+U single point with band energies, 8 runs (72 atoms, 48 k-points, spin-polarised): from 45 s (bands at 20 k-points) to 4.8 min (bands at 160 k-points) on 16 vCPUs (AMD EPYC), summing to 23 min.", "BoltzTraP2, band interpolation and Boltzmann transport (72 atoms, 19 bands, 192 irreducible k-points): 4 s on 4 vCPUs (Intel Xeon).", "Together these used 6.2 vCPU-hours."]}}